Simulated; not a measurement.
{"formula": "Li2YIn", "space_group": "Fm-3m", "property": "Bader charges", "method": {"name": "r²SCAN, with Bader's analysis of the density", "program": "our DFT code", "known_error": "In our tests on over 100 crystals, our DFT code's and VASP's mean charges of an element differed by 0.01 e in the median, and by about 0.3 e at most, in perchlorates, where our DFT code's match a calculation with all the electrons."}, "notes": ["A Bader charge is not an oxidation state: in a salt it's usually smaller, and in an alloy it also counts how the atoms share the space.", "Our own script averages the atoms' charges, and gives any maximum of the density on a bond between two like atoms of a non-metal or metalloid to those atoms.", "Electrons between the atoms, as in an electride, count as an atom's unless the density has a maximum there."], "structure": {"cell": {"a": 6.841}, "sites": [["Li", "8c", 0.25, 0.25, 0.25], ["Y", "4a", 0, 0, 0], ["In", "4b", 0.5, 0.5, 0.5]], "relaxed_in": "r²SCAN", "starting_structure": "a calculated one from the Alexandria database"}, "values": {"mean_charges_e": {"Li": 0.82, "Y": 1.26, "In": -2.91}, "mean_basin_volumes_Å3": {"Li": 3.7, "Y": 21.3, "In": 51.4}}, "ground_state": {"method": "r²SCAN", "program": "our DFT code", "energy_above_hull_meV_per_atom": 0, "magnetic_order": "none"}, "run_times": {"this_property": ["Our DFT code, r²SCAN single point with Bader charges (4 atoms, 14×14×14 k-mesh): 4 s on 4 vCPUs (AMD EPYC)."]}}